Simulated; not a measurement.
{"formula": "Cs2Cu2PuO6", "space_group": "C2/m", "property": "magnetic ground state among collinear orders", "method": {"name": "r²SCAN+U (U = 3 eV on Cu)", "program": "dft", "known_error": "It can choose the wrong order, or give one to a crystal that really has none, and on three antiferromagnets of divalent Cu in our tests, r²SCAN with a U made the strongest coupling 1.3 to 1.9 times the measured one."}, "notes": ["The moments are spins alone, and a site's is that within a sphere whose radius is about 0.4 of its atom's shortest bond.", "A label such as O2 counts that element's sites, in the structure's order.", "The values with spin–orbit coupling rest on a further run, with no atom moved and the spins started along c. All the others leave it out. A small change in an actinide's spin doesn't show that the coupling matters little.", "The polarisation is averaged over about 0.1 eV.", "A partly filled 5f shell has several states in r²SCAN, and a calculation can end in one that is up to 0.1 eV per atom above the lowest, with another gap and another ranking of the magnetic orders.", "The moments on plutonium are the spins alone, without the orbital moment, which opposes the spin and is usually as large or larger. The real moments on plutonium, and their order, may be quite different, or they may vanish.", "The fillings of the 5f orbitals in these states weren't compared, so some of the difference between them may not be a coupling of the spins.", "With a U, an order of the d orbitals can distort a crystal far more than it really does."], "caution": "Some of these results are doubtful; see the notes after them.", "values": {"magnetic_order": "ferrimagnetic", "kind_of_order_is_decided_in_this_method": false, "net_moment_μB_per_formula_unit": 0.0, "site_moments_μB": {"Cu": -0.38, "Pu": 1.48, "O2": -0.16, "O1": -0.17}, "spin_polarisation_at_fermi_level_percent": 100, "whole_band_gap_of_the_insulating_spin_eV": 1.75, "with_spin_orbit": {"sizes_of_spin_moments_μB": {"Cu": 0.36, "Pu": 1.33, "O": 0.14}}, "without_it_on_the_same_k_points": {"sizes_of_spin_moments_μB": {"Cu": 0.38, "Pu": 1.49, "O": 0.16}}, "list_of_orders": [{"order": "the ground state's order (spins opposed in all of the Cu–Pu pairs at 3.65 Å, all at 3.71 Å and none of the Cu–Cu pairs at 3.93 Å)", "energy_meV_per_magnetic_atom": -34}, {"order": "spins opposed in all of the Cu–Pu pairs at 3.65 Å, all at 3.71 Å and all of the Cu–Cu pairs at 3.93 Å", "energy_meV_per_magnetic_atom": -34}, {"order": "spins opposed in none of the Cu–Pu pairs at 3.65 Å, none at 3.71 Å and all of the Cu–Cu pairs at 3.93 Å (1.0 μB on Pu)", "energy_meV_per_magnetic_atom": -0.4}, {"order": "parallel spins (1.0 μB on Pu)", "energy_meV_per_magnetic_atom": 0}]}, "structure": {"cell": {"a": 10.252, "b": 6.153, "c": 7.039, "beta": 117.55}, "sites": [["Cs", "4i", 0.2136, 0, 0.6403], ["Cu", "4i", 0.4037, 0, 0.1846], ["Pu", "2a", 0, 0, 0], ["O", "4i", 0.2198, 0, 0.1837], ["O", "8j", 0.014, 0.2276, 0.8006]], "relaxed_in": "r²SCAN+U (U = 3 eV on Cu)", "starting_structure": "a calculated one from the Alexandria database"}, "ground_state": {"method": "r²SCAN+U", "program": "dft", "energy_above_hull_meV_per_atom": 135}, "notes_on_the_results": {"notes": ["Another order lies about as low in the rougher runs, and the net moment is small, so the kind of order isn't decided.", "By their coarse meshes of k-points, the list's energies can be several meV off.", "The crystal's relaxation began in space group R-3m with 11 atoms in the primitive cell, and didn't keep that symmetry.", "The pairs that O bridges at over 140° are Cu–O–Pu at 3.72 Å (145°), all opposed.", "This is the lowest state found from 16 collinear starts. The list's distances and energies, per Pu, are from rougher runs with fewer k-points, on the structure relaxed from parallel spins. With the two compared states relaxed and with the full k-points, this state lies 38 meV per Pu below parallel spins. The list leaves out further states, from +19.2 up.", "The electrons with a U may settle in several states, and this is the lowest that a search found in this cell. The orbitals with a U have less symmetry than the starting structure, and the atoms were free to follow. A run that starts from free atoms' orbitals, with high parallel spins, ends instead in another metallic state. That lies 7 meV per atom above the lowest state that a search of the orbitals finds, with both on a starting guess that a learned potential had relaxed and DFT hadn't.", "It is a half-metal, with its gap in the spin of the negative moments. r²SCAN puts the filled 5f levels of plutonium too high and the empty ones too low, which can close a gap, and then makes its magnetic order and spin polarisation unreliable.", "The crystal comes out as a metal with its U, which suits insulators: a U favours moments, and an order of charges or orbitals that would open a gap can be missed."]}}